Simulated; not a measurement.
{"formula": "CaAuScSe3", "space_group": "P2_1/m", "property": "Bader charges", "method": {"name": "r²SCAN, with Bader's analysis of the density", "program": "our DFT code", "known_error": "In our tests on over 100 crystals, our DFT code's and VASP's mean charges of an element differed by 0.01 e in the median, and by about 0.3 e at most, in perchlorates, where our DFT code's match a calculation with all the electrons."}, "notes": ["Sites are numbered by element in the order of the structure's list, and are given only where an element's atoms differ by 0.05 e or more.", "A Bader charge is not an oxidation state: in a salt it's usually smaller, and in an alloy it also counts how the atoms share the space.", "Our own script averages the atoms' charges, and gives any maximum of the density on a bond between two like atoms of a non-metal or metalloid to those atoms.", "Electrons between the atoms, as in an electride, count as an atom's unless the density has a maximum there.", "The values leave out spin–orbit coupling."], "caution": "The crystal's structure or ground state is in some doubt; see the notes after the results.", "structure": {"cell": {"a": 7.715, "b": 3.94, "c": 9.341, "beta": 105.38}, "sites": [["Ca", "2e", 0.2281, 0.25, 0.2703], ["Au", "2e", 0.1217, 0.25, 0.5788], ["Sc", "2e", 0.681, 0.25, 0.1708], ["Se", "2e", 0.0761, 0.25, 0.8459], ["Se", "2e", 0.5756, 0.25, 0.8668], ["Se", "2e", 0.6777, 0.25, 0.4679]], "relaxed_in": "r²SCAN", "starting_structure": "a calculated one from the Open Quantum Materials Database"}, "values": {"mean_charges_e": {"Ca": 1.51, "Au": -0.2, "Sc": 1.8, "Se": -1.04}, "charges_of_unlike_sites_e": {"Se1": -1.07, "Se2": -1.3, "Se3": -0.75}, "mean_basin_volumes_Å3": {"Ca": 14.0, "Au": 21.7, "Sc": 10.8, "Se": 30.1}}, "ground_state": {"method": "r²SCAN", "program": "our DFT code", "energy_above_hull_meV_per_atom": 84, "magnetic_order": "none"}, "notes_on_the_results": {"notes": ["The remaining notes are on the crystal's structure and ground state.", "The ground state's bands, in r²SCAN, touch or overlap only slightly, and that functional can close a real gap."]}, "run_times": {"this_property": ["Our DFT code, r²SCAN single point with Bader charges (12 atoms, 320 k-points): 22 s on 16 vCPUs (AMD EPYC)."]}}